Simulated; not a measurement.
{"formula": "CsK4GaO4", "space_group": "Pbca", "property": "Bader charges", "method": {"name": "r²SCAN, with Bader's analysis of the density", "program": "our DFT code", "known_error": "In our tests on over 100 crystals, our DFT code's and VASP's mean charges of an element differed by 0.01 e in the median, and by about 0.3 e at most, in perchlorates, where our DFT code's match a calculation with all the electrons."}, "notes": ["A Bader charge is not an oxidation state: in a salt it's usually smaller, and in an alloy it also counts how the atoms share the space.", "Our own script averages the atoms' charges, and gives any maximum of the density on a bond between two like atoms of a non-metal or metalloid to those atoms.", "The remaining notes are on the crystal's structure and ground state.", "The gap in r²SCAN is typically 20 to 30% too narrow, by our tests."], "values": {"mean_charges_e": {"Cs": 0.78, "K": 0.8, "Ga": 1.75, "O": -1.44}, "mean_basin_volumes_Å3": {"Cs": 33.4, "K": 20.3, "Ga": 9.2, "O": 18.9}}, "structure": {"cell": {"a": 6.643, "b": 20.917, "c": 11.476}, "sites": [["Cs", "8c", 0.0805, 0.0032, 0.1552], ["K", "8c", 0.0922, 0.7467, 0.5823], ["K", "8c", 0.0913, 0.6784, 0.3277], ["K", "8c", 0.0941, 0.1376, 0.7034], ["K", "8c", 0.0963, 0.0671, 0.4402], ["Ga", "8c", 0.1987, 0.1286, 0.9663], ["O", "8c", 0.084, 0.6212, 0.5397], ["O", "8c", 0.1826, 0.5564, 0.8958], ["O", "8c", 0.2202, 0.6357, 0.1236], ["O", "8c", 0.2201, 0.7029, 0.8831]], "relaxed_in": "r²SCAN", "starting_structure": "a calculated one from the Materials Project"}, "ground_state": {"method": "r²SCAN", "program": "our DFT code", "energy_above_hull_meV_per_atom": 0, "magnetic_order": "none"}, "run_times": {"this_property": ["Our DFT code, r²SCAN single point with Bader charges (80 atoms, 30 k-points): 1.8 min on 16 vCPUs (Intel Xeon)."]}}